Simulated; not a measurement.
{"formula": "K2Hg(SO4)2", "space_group": "R-3m", "property": "refractive index and optical absorption", "method": {"name": "r²SCAN by independent particles, moved to HSE06's gap, without excitons, local fields, phonons or spin–orbit coupling", "program": "dft", "known_error": "In our tests on 54 crystals with direct gaps over 1.2 eV, it missed the refractive index measured below the gap by 3% on average, while Abbe numbers were about a quarter too high, and absorption near the edge was often only half the measured."}, "notes": ["If p, d or f levels of Hg form a band edge, spin–orbit coupling mixes them, which can brighten a weak or forbidden transition, though not one that parity forbids, and can shrink the spread between polarisations.", "The onsets share the error of HSE06's gap. In our tests on 150 semiconductors to which it gave 1 to 4 eV, HSE06 missed the measured gap by 0.3 eV on average, and was up to about 1 eV too narrow in ionic ones.", "The remaining notes are on the crystal's structure and ground state.", "The gap in r²SCAN is typically 20 to 30% too narrow, by our tests."], "caution": "Some of these results are doubtful; see the notes after them.", "values": {"refractive_index_at_long_wavelengths": 1.72, "electronic_permittivity": 2.95, "refractive_index_at_589_nm": 1.74, "birefringence_at_long_wavelengths": 0.003, "birefringence_at_589_nm": 0.0, "abbe_number": 39, "onset_of_direct_absorption_at_1_per_μm_eV": 3.87, "onset_above_band_gap_eV": 0.56, "onset_of_direct_absorption_at_10_per_μm_eV": 5.11, "direct_absorption_at_589_nm_per_μm": 0, "efficiency_of_an_ideal_solar_cell_0.5_μm_thick_by_direct_absorption_percent": 0.2}, "structure": {"cell": {"a": 5.417, "c": 20.261}, "sites": [["K", "6c", 0, 0, 0.1981], ["Hg", "3a", 0, 0, 0], ["S", "6c", 0, 0, 0.3947], ["O", "6c", 0, 0, 0.3231], ["O", "18h", 0.1496, 0.8504, 0.5794]], "relaxed_in": "r²SCAN", "starting_structure": "a calculated one, made by putting other elements into a structure from the Materials Project or the Crystallography Open Database and relaxing it with the learned potential PET-OMat"}, "ground_state": {"method": "r²SCAN", "program": "dft", "energy_above_hull_meV_per_atom": 0, "magnetic_order": "none"}, "notes_on_the_results": {"notes": ["Every transition is moved up by 1.20 eV, which makes the least direct gap 3.31 eV, as in HSE06. That is also its band gap.", "The transition across r²SCAN's least direct gap, at Γ, is forbidden or nearly so: its Kane energy 2|p|²/m is under 0.01 eV. The first transition at that point whose mean Kane energy is 1 eV or more lies 1.82 eV higher.", "Direct absorption that is under 1 per μm, but can still matter in a thick piece, begins at the least direct gap of 3.31 eV.", "Some polarisation reaches 1 per μm at 3.86 eV, and at 4.09 eV all of them do, a spread of 0.22 eV. By axis, it is first reached at 3.86 eV across c and 4.09 eV along c.", "Up to 10 eV, the mean ε₂, smoothed by 0.1 eV, has peaks of 1.6 at 5.5 eV, 1.1 at 7.1 eV and 1.4 at 7.8 eV.", "Spin–orbit coupling, which is left out, narrows the least direct gap by 0.05 eV, and may move the onsets by as much."]}, "run_times": {"this_property": ["HSE06 single point with band energies (13 atoms, 108 k-points, bands at 2 k-points): 31 s on 16 vCPUs (Intel Xeon).", "r²SCAN single point with independent-particle optics (13 atoms, 108 k-points, 87 bands, k·p interpolation between the k-points): 55 s on 4 vCPUs (Intel Xeon).", "r²SCAN single point with independent-particle optics (13 atoms, 108 k-points, 1 k-point for the optics, 19 empty bands): 12 s on 4 vCPUs (Intel Xeon).", "Together these used 13 vCPU-minutes."]}}